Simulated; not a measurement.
{"formula": "CuMg14CoO16", "space_group": "Pmmm", "property": "magnetic ground state among collinear orders", "method": {"name": "r²SCAN+U (U = 2.3 eV on Co)", "program": "dft", "known_error": "On oxides and halides with a U in our tests, it told rightly whether a magnet has a net moment or is an antiferromagnet in 158 of 184, missed measured ordered moments by 0.3 μB on average, and gave an order to 10 of 11 that really have none. Its competing phases and elements may have used any of our builds. Put on one zero, their energies agreed within 0.13 meV per atom in nine of ten, but about one magnetic run in fifty ended in another state."}, "notes": ["The moments are spins alone, and a site's is that within a sphere whose radius is about 0.4 of its atom's shortest bond.", "A label such as O5 counts that element's sites, in the structure's order.", "r²SCAN binds monovalent Cu in oxides too weakly against divalent Cu and the metal, by about 0.1 eV for each Cu atom in our test against measurement. So it makes Cu₂O unstable against CuO and Cu, though the real one is stable.", "With a U, an order of the d orbitals can distort a crystal far more than it really does."], "caution": "Some of these results are doubtful; see the notes after them.", "values": {"magnetic_order": "antiferromagnetic", "kind_of_order_is_decided_in_this_method": true, "net_moment_μB_per_formula_unit": 0.0, "site_moments_μB": {"Cu": [0.6, -0.6], "Co": [2.58, -2.58], "O5": [0.08, -0.08], "O6": [0.04, -0.04], "O8": [0.04, -0.04]}, "list_of_orders": [{"order": "spins opposed in half of the Cu–Cu pairs at 4.21 Å, half of the Co–Co pairs at 4.21 Å and half of the Co–Cu pairs at 5.95 Å", "energy_meV_per_magnetic_atom": -4.9}, {"order": "Co opposed to Cu (spins opposed in none of the Cu–Cu pairs at 4.21 Å, none of the Co–Co pairs at 4.21 Å and all of the Co–Cu pairs at 5.95 Å)", "energy_meV_per_magnetic_atom": -2.5}, {"order": "spins opposed in none of the Cu–Cu pairs at 4.21 Å, none of the Co–Co pairs at 4.21 Å and half of the Co–Cu pairs at 5.95 Å", "energy_meV_per_magnetic_atom": -0.3}, {"order": "parallel spins", "energy_meV_per_magnetic_atom": 0}, {"order": "the ground state's order (spins opposed in all of the Cu–Cu pairs at 4.21 Å, all of the Co–Co pairs at 4.21 Å and half of the Co–Cu pairs at 5.95 Å)", "energy_meV_per_magnetic_atom": 11.5}]}, "structure": {"cell": {"a": 4.202, "b": 8.358, "c": 8.5}, "sites": [["Cu", "1a", 0, 0, 0], ["Mg", "1c", 0, 0, 0.5], ["Mg", "1e", 0, 0.5, 0], ["Mg", "2o", 0.5, 0.2477, 0], ["Mg", "2p", 0.5, 0.2498, 0.5], ["Mg", "2s", 0.5, 0, 0.2513], ["Mg", "2t", 0.5, 0.5, 0.2499], ["Mg", "4u", 0, 0.2479, 0.2511], ["Co", "1g", 0, 0.5, 0.5], ["O", "1b", 0.5, 0, 0], ["O", "1d", 0.5, 0, 0.5], ["O", "1f", 0.5, 0.5, 0], ["O", "1h", 0.5, 0.5, 0.5], ["O", "2m", 0, 0.2439, 0], ["O", "2n", 0, 0.2501, 0.5], ["O", "2q", 0, 0, 0.2606], ["O", "2r", 0, 0.5, 0.2437], ["O", "4v", 0.5, 0.2502, 0.2495]], "relaxed_in": "r²SCAN+U (U = 2.3 eV on Co)", "starting_structure": "a calculated one from the Materials Project"}, "ground_state": {"method": "r²SCAN+U", "program": "dft", "energy_above_hull_meV_per_atom": 17}, "notes_on_the_results": {"notes": ["By their coarse meshes of k-points, the list's energies can be several meV off.", "The crystal's relaxation began in space group P4/mmm with 32 atoms in the primitive cell, and didn't keep that symmetry.", "Spins are opposed in all of the Co–Co pairs at 4.20 Å and in all of the Cu–Cu pairs at 4.20 Å. The spins form (101) layers 1.9 Å apart, two up and two down. The pairs that O bridges at over 140° are Co–O–Co at 4.20 Å (180°), all opposed; and Cu–O–Cu at 4.20 Å (180°), all opposed.", "This is the lowest state found from nine collinear starts. The list's distances and energies, per Cu or Co atom, are from rougher runs with fewer k-points, on the structure to which parallel spins first relaxed. With the two compared states relaxed and with the full k-points, this state lies 21 meV per Cu or Co atom below parallel spins. The order that is lowest in the list was relaxed too, and ended clearly higher. The list leaves out further states, from +24 up. In the list, the states at −4.9, −2.5, −0.3 and 0 are metals.", "This order ends lower than in the list, after a relaxation that strains the crystal by up to 1.0% and shifts atoms by up to 0.07 Å.", "Parallel spins gain 13.5 meV per Cu or Co atom by a distortion that changes the crystal's symmetry, to which an opposed order led, and the comparison allows for that.", "The electrons with a U may settle in several states, and this is the lowest that a search found in this cell. The orbitals with a U have less symmetry than the starting structure, and the atoms were free to follow. A run that starts from free atoms' orbitals, with high parallel spins, ends instead in a metal. That lies 24 meV per atom above the lowest state that a search of the orbitals finds, with both on a starting guess that a learned potential had relaxed and DFT hadn't.", "The crystal has moments on Cu, which has no U, and in our tests on such compounds the gap in r²SCAN+U was typically a third of HSE06's."]}}